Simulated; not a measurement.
{"formula": "MgTiO3", "space_group": "R-3", "property": "phonon-limited carrier mobility", "of": {"carriers": "holes"}, "method": {"name": "Iterated Boltzmann equation with all phonons and electron–phonon matrix elements in PBEsol at the structure given, dipoles and quadrupoles included, on bands that our own script fitted to HSE06's, with spin–orbit coupling in the bands but not in the permittivities", "program": "ABINIT 10.8.3, and our DFT code for HSE06's bands"}, "notes": ["The conductivity mass is the harmonic mean over three axes.", "Values without an axis are means over directions.", "The acoustic phonons' share is that of the resistivity's mean over directions, on the coarser mesh of wavevectors.", "The remaining notes are on the crystal's structure and ground state.", "In a wide-gap oxide of Ti, V, Nb, Ta, Mo or W, the gap in r²SCAN is typically 0 to 15% below the measured edge of absorption, by our tests."], "caution": "Some of these results are doubtful; see the notes after them.", "structure": {"cell": {"a": 5.054, "c": 13.879}, "sites": [["Mg", "6c", 0, 0, 0.1454], ["Ti", "6c", 0, 0, 0.356], ["O", "18f", 0.0177, 0.3717, 0.92]], "relaxed_in": "r²SCAN", "starting_structure": "a measured one from the Crystallography Open Database"}, "values": {"drift_mobility_300K_cm2_per_V_s": 2.9, "drift_mobility_by_axis_300K_cm2_per_V_s": {"a": 3.1, "c": 2.5}, "weighted_mobility_300K_cm2_per_V_s": 120, "diffusion_coefficient_300K_cm2_per_s": 0.075, "momentum_relaxation_time_300K_fs": 6.4, "acoustic_branches_share_of_resistance_to_nearest_5_percent": 15, "conductivity_mass_300K_in_electron_masses": 3.9, "conductivity_mass_by_axis_300K_in_electron_masses": {"a": 3.6, "c": 4.5}, "density_of_states_mass_of_all_valleys_300K_in_electron_masses": 12, "effective_density_of_states_300K_1e19_per_cm3": 110, "modelled_seebeck_coefficient_at_1e18_per_cm3_300K_microvolt_per_K": 750, "modelled_highest_power_factor_300K_microwatt_per_cm_K2": 11, "electronic_permittivity": 4.1, "static_permittivity": 18.6, "highest_phonon_energy_meV": 104}, "measured": ["The measured static permittivity is 18.2, by microwave dielectric measurement, on a polycrystal (Mali et al., Journal of Materials Chemistry C, 2024).", "A static permittivity can change greatly with temperature where a phonon is soft."], "ground_state": {"method": "r²SCAN", "program": "our DFT code", "energy_above_hull_meV_per_atom": 0, "magnetic_order": "none"}, "notes_on_the_results": {"notes": ["At their thermal speed the carriers would travel less than 0.5 nm between collisions, so transport in bands, which the calculation assumes, doesn't hold.", "Of the holes, 59% lie in six valleys near k = (0.17, −0.08, 0.25) in the cell's reciprocal vectors and 41% in six valleys near k = (0, 0.42, 0.33) in the cell's reciprocal vectors (11 meV further from the gap). HSE06 can misplace one valley against another by 0.1 eV, which could change the mobility severalfold. The valleys' places and number are PBEsol's.", "The permittivities are PBEsol's, with its gap widened by 1.66 eV, as much as HSE06 widens it between PBEsol's edges. 1/ε∞ − 1/ε₀, together with the polar phonons' energy, sets how strongly those of long wavelength scatter. At shorter wavelengths the scattering keeps more of PBEsol's own screening.", "The Seebeck coefficient and the power factor are from a model with these carriers alone, in which the conductivity is a power of the energy, fitted to the Boltzmann equation's solution. The power factor is the highest within the doping that the model covers, at about 9 × 10²⁰ per cm³. The model leaves out scattering by dopants, screening by their carriers, and phonon drag. In our tests on 19 samples of seven crystals, within the doping that it covers, it gave 0.3 to 1.4 times the measured Seebeck coefficients, and typically 0.8 times. It gave 1.2 to 6 times four measured power factors. Whether a crystal with so wide a gap can be doped that far isn't calculated. With a third as many wavevectors the power factor is 12% higher.", "With PBEsol's own bands (conductivity mass 4 mₑ) and electronic permittivity (4.7), the mobility would be about 0.83 times as high. With a third as many wavevectors for the carriers, the mobility is 13% higher, so a finer mesh would probably lower it further. That is for the mean. The coarser mesh gives 3.6 in the basal plane and 2.7 along c.", "The holes are so heavy that they may be trapped as polarons and hop. Their mobility would then be far lower than this.", "So large a static permittivity rests on soft harmonic phonons, in a functional that didn't relax the structure, and may be far off. Seven such crystals got 0.5 to 4.7 times their measured values, and typically 1.2 times."], "on_the_method": {"known_error": "It leaves out defects, dopants, polarons and two-phonon scattering, and our tests, in which ten mobilities came out 0.7 to 3.2 times those measured, had no carriers as slow as these."}}, "run_times": {"this_property": ["ABINIT, PBEsol search for band valleys with its ground state (10 atoms, bands with spin–orbit coupling): 54 min on 32 vCPUs (AMD EPYC).", "ABINIT, PBEsol DFPT electron–phonon coupling with its ground state and iterative Boltzmann mobilities (10 atoms, 3×3×3 q-mesh, k-meshes up to 12×12×12 near the band edge, bands with spin–orbit coupling): 3.6 h on 60 vCPUs (Intel Xeon)."]}}